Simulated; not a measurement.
{"molecule": "ReO2Br", "what": "The cross section and rate for the ionisation of bromodioxorhenium by electrons, with its polarisability, in the gas", "formula": "BrO2Re", "about": "Each species is calculated as one molecule in vacuum, in its lowest form found. Molecules are chosen to fill series, and some have never been made.", "series": ["The ions of MO2Br, in the gas", "The ions of ReO2X, in the gas", "The ions of ReOₙBr, in the gas"], "method": {"structure": "The lowest form found of the neutral, a singlet, from starts that the learned potential OrbMol-v2 proposed. It was relaxed in ωB97X-D3(BJ), in PySCF.", "cross_section": "The binary-encounter-Bethe (BEB) model of Kim and Rudd (Phys. Rev. A 50, 3954), a formula with no fitted constant, on the binding and kinetic energies of Hartree–Fock orbitals from PySCF 2.15.1. Those are in def2-TZVP. The level with the largest share (98%) of the orbital that ωB97X-D3(BJ)'s ion lacks is moved to ωB97M-V's vertical ionisation energy, as is any that lies above that, and the others keep Hartree–Fock's energies, which are often too deep. The rates depend strongly on those levels, so they're rougher than the peak. It's the total over all the ions that a collision gives, but leaves out excitation followed by autoionisation. Orbitals of like energies are listed together. Atoms beyond Ne have that basis uncontracted, and SBKJC core potentials, after Huo and Kim (Chem. Phys. Lett. 319, 576). Ionisation from those cores is left out.", "on_G₀W₀'s_levels": "The same sum, on ωB97X-D3(BJ)'s orbitals in that basis, with their binding energies from PySCF's G₀W₀ (density-fitted, by analytic continuation), and with no level moved. Each estimates a band of the photoelectron spectrum, without spin–orbit coupling, though beyond about 20 eV a real band often breaks up into satellites. Levels that DFT puts deeper than 40 eV only keep DFT's energies, and are marked so. A level's make-up is Löwdin's, in the free atoms' orbitals.", "dipole_and_polarisability": "ωB97M-V without its VV10 term, in PySCF, with all electrons in x2c-TZVPPall and diffuse functions. The polarisability is the electronic part alone, from the dipole in small static fields."}, "checks_against_measurements": ["On 1 measured peak cross section of a transition metal's compound, BEB on Hartree–Fock's levels is off by 0.30 Å² (2.0%), but that is too few to judge. BEB on G₀W₀'s levels is off by 9.7%.", "The rates, and the cross sections away from the peak, aren't checked.", "On 23 measured first photoelectron bands of transition metals' compounds (mostly closed shells), G₀W₀ is off by a mean of 0.25 eV (2.6%) and at most 0.7 eV, which passes the limit of 5% that was set beforehand. Their deeper levels aren't checked.", "On 16 measured polarisabilities (of hydrides, halides, three metallocenes and OsO4), ωB97M-V is off by a mean of 0.31 Å³ (3.6%), which passes the limit of 6% that was set beforehand, as do its trends. It had no case like this one, so this counts as unchecked."], "doubts": ["Some of these results are doubtful; see the notes after them."], "vertical_ionisation_energy_eV": {"ωB97M-V": 9.9, "PBE0-D3(BJ)": 9.67, "r²SCAN-D4": 9.5, "B2GP-PLYP-D3(BJ)": 10.1, "CCSD(T)": 9.7}, "Hartree–Fock_orbitals_[binding_eV,kinetic_eV,electrons]": [[11.4, 44.7, 2, "moved to the ionisation energy"], [13.0, 22.5, 4], [14.1, 37.8, 2], [14.1, 61.8, 2], [14.8, 49.2, 2], [15.8, 51.7, 2], [16.8, 49.5, 2], [17.8, 58.4, 4], [29.5, 14.8, 2], [34.9, 83.4, 2], [35.6, 80.2, 2], [62.1, 53.7, 4], [63.0, 52.6, 2], [105.0, 39.8, 2], [561.3, 794.7, 4]], "BEB_cross_section_Å²": {"10 eV": 0.0103, "12 eV": 0.234, "15 eV": 0.97, "20 eV": 3.13, "30 eV": 6.33, "50 eV": 9.11, "70 eV": 9.86, "100 eV": 9.84, "200 eV": 8.14, "500 eV": 4.96, "1000 eV": 3.05}, "its_peak": {"eV": 82, "Å²": 9.95}, "BEB_rate_coefficient_for_Maxwellian_electrons_m³_per_s": {"kT = 2 eV": {"value": 1.6e-16, "with_the_methods'_highest_and_lowest_ionisation_energies": [1.5e-16, 1.9e-16]}, "kT = 3 eV": {"value": 1.5e-15, "with_the_methods'_highest_and_lowest_ionisation_energies": [1.4e-15, 1.6e-15]}, "kT = 5 eV": {"value": 1.1e-14, "with_the_methods'_highest_and_lowest_ionisation_energies": [1.1e-14, 1.1e-14]}, "kT = 10 eV": {"value": 6.2e-14, "with_the_methods'_highest_and_lowest_ionisation_energies": [6.2e-14, 6.4e-14]}}, "on_G₀W₀'s_levels": {"G₀W₀_levels_[binding_eV,kinetic_eV,electrons,make-up]": [[9.5, 42.3, 2, "62% Re 5d, 24% Re 6s"], [12.2, 31.4, 2, "73% Br 4p, 26% O 2p"], [12.3, 24.9, 2, "80% Br 4p"], [12.5, 58.0, 2, "80% O 2p"], [12.9, 44.2, 2, "48% O 2p, 45% Br 4p"], [13.8, 50.3, 2, "60% O 2p, 30% Re 5d"], [14.7, 51.4, 4, "52% O 2p, 26% Re 5d"], [15.5, 59.7, 2, "55% O 2p, 30% Re 5d"], [15.8, 51.6, 2, "52% O 2p, 36% Re 5d"], [25.2, 15.3, 2, "91% Br 4s"], [29.3, 85.0, 2, "83% O 2s"], [29.9, 81.2, 2, "79% O 2s"], [55.5, 53.7, 4, "98% Re 5p", "DFT's"], [56.4, 52.8, 2, "94% Re 5p", "DFT's"], [93.9, 40.4, 2, "97% Re 5s", "DFT's"], [524.8, 793.9, 4, "100% O 1s", "DFT's"]], "BEB_cross_section_Å²": {"10 eV": 0.0544, "12 eV": 0.31, "15 eV": 1.48, "20 eV": 4.13, "30 eV": 7.65, "50 eV": 10.6, "70 eV": 11.4, "100 eV": 11.3, "200 eV": 9.24, "500 eV": 5.57, "1000 eV": 3.42}, "its_peak": {"eV": 80, "Å²": 11.5}, "BEB_rate_coefficient_for_Maxwellian_electrons_m³_per_s": {"kT = 2 eV": 2.4e-16, "kT = 3 eV": 2.1e-15, "kT = 5 eV": 1.4e-14, "kT = 10 eV": 7.7e-14}, "agreement": "Its first level, at 9.55 eV, is 2% below ωB97M-V's vertical ionisation energy without its spin–orbit shift. Its peak is 15% above that on Hartree–Fock's levels, and its rate at kT = 3 eV is 41% above theirs."}, "in_ωB97M-V": {"dipole_moment_D": 2.4, "mean_polarisability_Å³": 9.54}, "atoms_in_ωB97X-D3(BJ)_Å": "Re 0.000 0.000 0.000; O 0.306 -1.647 0.061; O -1.534 0.405 -0.541; Br 1.589 1.608 0.623", "notes_on_the_results": {"doubts": ["In the reference determinant of B2GP-PLYP-D3(BJ), ReO2Br⁺ at the neutral's structure is a mixture of spins (⟨S²⟩ is 1.07, against 0.75 for a pure doublet), which makes B2GP-PLYP-D3(BJ) less sure."]}, "run_times": ["ωB97X-D3(BJ) relaxations of a neutral species, with its vibrations, and its single points in four functionals and with spin–orbit coupling, and its ions at that structure, its Hartree–Fock orbitals and its dipole in small fields, in PySCF (4 atoms): 757 s on 4 vCPUs (AMD EPYC).", "a repeat of a neutral's Hartree–Fock orbitals, in PySCF (4 atoms): 31 s on 16 vCPUs (AMD EPYC).", "ωB97X-D3(BJ) single points of a neutral and its cation, with the neutral's Hartree–Fock orbitals and G0W0 levels, in PySCF (4 atoms): 45 s on 4 vCPUs (AMD EPYC)."]}